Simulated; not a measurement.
{"formula": "Ba2SrPt2", "space_group": "C2/m", "property": "electric field gradients and quadrupole couplings", "method": {"name": "r²SCAN", "program": "dft", "known_error": "These runs use's own PAW data, which differ from the ground state's."}, "notes": ["The gradients are for atoms at rest. Vzz is the tensor's principal value of largest size. A coupling is the size of eQVzz/h, for the isotope's tabulated quadrupole moment Q (Stone, IAEA, INDC(NDS)-0833, 2021).", "Spin–orbit coupling is left out, which can move the gradients at and beside Pt. In our tests it moved some heavy elements' by next to nothing, and Bi's in Bi₂Se₃ by over half.", "We haven't compared a gradient at Pt with measurement, so the known error doesn't cover it."], "caution": "Some of these results are doubtful; see the notes after them.", "structure": {"cell": {"a": 12.016, "b": 4.228, "c": 7.458, "beta": 114.11}, "sites": [["Ba", "4i", 0.1774, 0, 0.6581], ["Sr", "2a", 0, 0, 0], ["Pt", "4i", 0.4605, 0, 0.661]], "relaxed_in": "r²SCAN", "starting_structure": "a calculated one from the Alexandria database"}, "values": {"sites": {"Ba": {"Vzz_1e21_V_per_m2": -6.23, "asymmetry": 0.68, "isotope": "137Ba", "quadrupole_coupling_size_MHz": 35.5, "highest_NQR_line_MHz": 19.1}, "Sr": {"Vzz_1e21_V_per_m2": 10.4, "asymmetry": 0.0, "isotope": "87Sr", "quadrupole_coupling_size_MHz": 77.0, "highest_NQR_line_MHz": 12.8}, "Pt": {"Vzz_1e21_V_per_m2": -18.5, "asymmetry": 0.25, "Vzz_axis": "towards a neighbouring Pt"}}}, "ground_state": {"method": "r²SCAN", "program": "dft", "energy_above_hull_meV_per_atom": 59, "magnetic_order": "none"}, "notes_on_the_results": {"notes": ["By Löwdin's projections in the DFT code, Pt's d orbitals hold 9.21 electrons, and dxy + dx²−y² − (dxz + dyz)/2 − dz² is +0.01, with z along the axis of Vzz. These counts move charge from anions to cations, so they compare only between sites with like neighbours, and to about 0.03 electron. A positive imbalance makes Vzz more positive, but uneven p orbitals, which aren't counted, often outweigh it.", "The gradient at Pt is what is left of large parts that cancel.", "At Ba and Sr, a coarser mesh of k-points may change the gradient by up to a quarter, or by 0.04 × 10²¹ V/m² where it is small."]}, "run_times": {"this_property": ["r²SCAN single point with electric field gradients (5 atoms, 2,400 k-points): 3.2 min on 4 vCPUs (Intel Xeon).", "r²SCAN single point with electric field gradients on a coarser k-mesh as a check (5 atoms, 1,215 k-points): 1.9 min on 4 vCPUs (Intel Xeon).", "r²SCAN single point (5 atoms, 525 k-points, spin-polarised): 29 s on 16 vCPUs (AMD EPYC).", "Together these used 28 vCPU-minutes."]}}